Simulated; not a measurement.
{"formula": "Sr4Zn3F14", "space_group": "P-62m", "property": "large polarons", "method": {"name": "r²SCAN, by Fröhlich's model and Feynman's solution of it, from the band masses, the Born charges and the vibrations at Γ", "program": "dft", "known_error": "In our tests on six simple semiconductors and halides, the electrons' coupling lay within 20% of the value that follows from measurements in five (listed by Devreese, arXiv:cond-mat/0004497) and was half of it in CuCl (whose measured phonon we took from memory), and holes, edges of d or f bands and compounds of Pb, Bi or Po weren't tested."}, "notes": ["Masses are in electron masses, at the polar phonons' energy from each band edge, and α is the Fröhlich coupling. The model leaves out short-range forces, which can trap a carrier whatever its α.", "The remaining notes are on the crystal's structure and ground state.", "The gap of a halide in r²SCAN is typically 25 to 35% too narrow, by our tests."], "caution": "Some of these results are doubtful; see the notes after them.", "structure": {"cell": {"a": 6.763, "c": 7.115}, "sites": [["Sr", "2c", "1/3", "2/3", 0], ["Sr", "2e", 0, 0, 0.2382], ["Zn", "3g", 0.4582, 0, 0.5], ["F", "2d", "1/3", "2/3", 0.5], ["F", "3f", 0.7333, 0, 0], ["F", "3g", 0.7586, 0, 0.5], ["F", "6i", 0.3903, 0, 0.2325]], "relaxed_in": "r²SCAN", "starting_structure": "a measured one from the Crystallography Open Database"}, "values": {"electron_frohlich_coupling": null, "electron_polaron_binding_meV": null, "electron_polaron_mass_m_e": null, "hole_frohlich_coupling": null, "hole_polaron_binding_meV": null, "hole_polaron_mass_m_e": null, "mean_longitudinal_polar_phonon_meV": null}, "ground_state": {"method": "r²SCAN", "program": "dft", "energy_above_hull_meV_per_atom": 6, "magnetic_order": "none"}, "notes_on_the_results": {"notes": ["A vibration at Γ is too near zero to tell whether the crystal would distort. It lies at 21i cm⁻¹, and its kinetic energy is 86% F and 14% Sr.", "ε∞ is 2.33. What follows is for the undistorted crystal, and leaves out any vibration that stays imaginary with the long wave's own field. By the others, 1/ε∞ − 1/ε₀, as a mean over directions, is 0.340. The longitudinal polar modes that screen most lie between 18 and 62 meV. One mean stands for them only roughly. Of all this, only ε∞ counts as a value.", "Electrons, at Γ: the conductivity mass is 0.57, and α uses ⟨√m⟩² = 0.57. Summed over the polar modes, α is 4.81, and with a mean phonon of 41 meV the length √(ħ/2mω) is 12.7 Å. The polaron is bound by 212 meV, and its mass is 2.0. None of these numbers for the electrons counts as a value, since the crystal may distort.", "Holes, at L: the conductivity mass is 10, and α uses ⟨√m⟩² = 14. Summed over the polar modes, α is 23.69, and with a mean phonon of 41 meV the length √(ħ/2mω) is 2.6 Å. The polaron is bound by 2590 meV, and its mass is 610000. With the band's anisotropy, the coupling is taken to add to the polaron's mass as α = 42.06 would in a round band. By direction and band, the masses run from about 4.3 to 120 or more, so one mass stands for them only roughly. The polaron's binding and mass are unsure, since so strongly coupled a carrier may well trap itself and hop, which a large polaron's model doesn't describe. None of these numbers for the holes counts as a value, since the crystal may distort, and since in r²SCAN another valley at L, or a flat stretch of the band, lies within 0.05 eV of their edge, and the model leaves that out.", "The remaining notes are on the crystal's structure and ground state.", "The crystal's relaxation began in space group Cm with 21 atoms in the primitive cell, and ended within 0.03 Å of the higher symmetry of space group P-62m."]}, "run_times": {"this_property": ["r²SCAN DFPT Γ-point phonons, permittivity and Born charges with their ground state (21 atoms, 36 k-points, 36-point k-mesh for the density and further k-points of its own for the field's response): 69 s on 16 vCPUs (AMD EPYC).", "r²SCAN single point with band energies, 3 runs (21 atoms, 36 k-points): from 16 s (bands at 32 k-points) to 31 s (bands at 189 k-points) on 16 vCPUs (Intel Xeon), summing to 73 s.", "r²SCAN single point with band energies (21 atoms, 36 k-points, bands at 15 k-points): 30 s on 4 vCPUs (Intel Xeon).", "Together these used 40 vCPU-minutes."]}}